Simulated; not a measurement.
{"formula": "BaV3O8", "space_group": "P2_1/m", "property": "lattice thermal conductivity", "of": {"temperature_K": 600}, "method": {"name": "the phonons' Boltzmann equation with three-phonon, four-phonon and isotope scattering but none by spins, and wave-like tunnelling between branches, on forces from r²SCAN+U", "program": "The DFT code, phono3py 4.13 and FourPhonon 1.3, with our own scripts for the force constants", "known_error": "In our tests near 300 K, some in PBEsol, crystals that were too anharmonic for this method or had imaginary modes came out at 0.3 to 4 times the measured value."}, "notes": ["The crystal is taken as perfectly ordered, and any mixing of its elements on one kind of site, as in a solid solution, would usually lower the conductivity, and greatly if their masses differ widely.", "The forces are those of the antiferromagnetic state that was calculated, at 0 K. Heat that the spins carry is left out, and so is their scattering of phonons. That scattering would lower the lattice's part, above all where the spins are disordered. In our test at 300 K, MnF₂, MnO and MnTe, and NiO and Fe₂O₃ with a U, came out at 0.7 to 1.4 times their measured conductivities, but Cr₂O₃ at 3.4 times.", "An element's sites are numbered in the order in which the structure lists them.", "Wavevectors q are in the reciprocal axes of the conventional cell.", "The remaining notes are on the crystal's structure and ground state.", "r²SCAN+U can choose the wrong magnetic order, or give one to a crystal that really has none.", "A U can give moments to a compound with one d electron that really has none, as it does the metal SrVO₃, and VO₂, whose ions really pair."], "caution": "Some of these results are doubtful; see the notes after them.", "structure": {"cell": {"a": 7.436, "b": 5.542, "c": 8.218, "beta": 107.18}, "sites": [["Ba", "2e", 0.2142, 0.25, 0.4021], ["V", "2e", 0.0716, 0.25, 0.8645], ["V", "2e", 0.5844, 0.25, 0.8175], ["V", "2e", 0.7054, 0.25, 0.2807], ["O", "2e", 0.1687, 0.25, 0.0698], ["O", "2e", 0.5669, 0.25, 0.0114], ["O", "2e", 0.8191, 0.25, 0.813], ["O", "2e", 0.827, 0.25, 0.4833], ["O", "4f", 0.1335, 0.5021, 0.7742], ["O", "4f", 0.4766, 0.003, 0.6995]], "relaxed_in": "r²SCAN+U (U = 1 eV on V)", "starting_structure": "a calculated one from the Materials Project"}, "values": {"conductivity_W_per_m_K": null}, "ground_state": {"method": "r²SCAN+U", "program": "dft", "energy_above_hull_meV_per_atom": 0, "magnetic_order": "antiferromagnetic"}, "notes_on_the_results": {"notes": ["The conductivity isn't settled, since the calculation gives its phonons a mean width of 16.1% of their frequencies, counting none as over 100%, which is too wide for the method, whose limit is 8%. That width may be the method's error, since the crystal has stiff bonds, with phonons up to 1051 cm⁻¹, and where such bonds swing, as in a molecular ion, this method can overstate four-phonon scattering. Without four-phonon scattering, whose calculated rates are unsure once they are so high, the mean width would be 7.9%. The fitted force constants give no imaginary phonon.", "The solution itself came to 1.18 W/(m K), as a mean over directions. That and the figures below may be far off, and count as no values. In our tests, crystals that were too anharmonic mostly came out at 0.4 to 0.9 times their measured conductivities, but CuI at 4 times. The force constants were fitted to the forces in 36 randomly displaced supercells, with Born charges found by perturbation theory with PBEsol+U, on the crystal as relaxed in that, with a U of 2.4 eV on V.", "By direction, the solution came to 1.16 W/(m K) along a, 1.48 along b and 0.92 along c.", "The heat capacity is 2.79 MJ/(m³ K). In displacements as large as classical thermal motion's, the cubic forces are 21% of the harmonic ones. The strongest bonds set that figure, which says little of a loosely held atom. Over all the modes, most of which carry little heat, the phonons' widths are on average 16.1% of their frequencies, and would be 7.9% without four-phonon scattering. Four-phonon collisions make 38% of the scattering of those that carry the heat.", "Half of the heat is carried by phonons below 146 cm⁻¹, and nine tenths below 488, in a spectrum that reaches 1051 and whose widest gap runs from 503 to 749. Half is carried by free paths of over 0.42 nm, in modes that hold 7.4% of the heat capacity. Half is carried by phonons that are faster than 2.0 km/s, and half by those that live longer than 0.23 ps. These medians follow whichever modes still carry the heat, so more scattering can raise them.", "By frequency, in steps of 100 cm⁻¹ from zero, the shares of the heat are 39, 19, 14, 14, 5, 0, 0, 2 and 3%, with 4% above 900. By branch, counted from the lowest at each wavevector, the first 6 carry 10, 11, 8, 1, 1 and 1%, and the other 66 together 67%.", "These are the 8 modes with the largest shares of the heat on this mesh of 315 wavevectors, each with its number of equivalent wavevectors, its frequency, speed and lifetime, and their joint share: branch 2 at q = (1/7, 1/9, 0), ×4, 30 cm⁻¹, 2.9 km/s, 4.1 ps, 2.6%; branch 3 at q = (1/7, 0, 0), ×2, 37 cm⁻¹, 5.0 km/s, 2.4 ps, 2.4%; branch 2 at q = (1/7, 0, 0), ×2, 23 cm⁻¹, 3.2 km/s, 5.2 ps, 2.3%; branch 3 at q = (0, 1/9, 0), ×2, 41 cm⁻¹, 5.1 km/s, 1.9 ps, 2.1%; branch 1 at q = (1/7, 0, 0), ×2, 17 cm⁻¹, 2.7 km/s, 6.0 ps, 1.8%; branch 2 at q = (1/7, 0, −1/5), ×2, 26 cm⁻¹, 2.7 km/s, 3.0 ps, 1.1%; branch 3 at q = (0, 0, 1/5), ×2, 37 cm⁻¹, 3.6 km/s, 1.6 ps, 1.1%; branch 1 at q = (1/7, 1/9, 0), ×4, 22 cm⁻¹, 2.5 km/s, 2.0 ps, 0.9%. The modes nearest Γ also stand for the longer waves that the mesh misses, so their shares, and those of the lowest frequencies, depend on the mesh. The four-phonon rates are sampled at random, so the lifetime and share of a mode that is scattered mostly that way can be far off.", "It would be 25% higher without four-phonon scattering, the same with one isotope of each element, and the same by relaxation times, which treat every collision as resisting the flow. Tunnelling between modes gives 73% of it, or 0.86 W/(m K), which is left out of the shares of the heat above. Our own correction for the longest sound waves, which phono3py's mesh samples poorly, gives 2% of the conductivity. In grains of 100 nm, whose walls scatter every phonon, it is 1.17 W/(m K), or 99% as much. Of the heat in those grains, tunnelling aside, half is carried below 153 cm⁻¹ and nine tenths below 491, and the lowest three branches carry 28%. With the bulk crystal's tunnelling, the conductivity within such a grain is 1.15 W/(m K) along a, 1.47 along b and 0.92 along c. Tunnelling isn't calculated again for the mean values without four-phonon scattering, with one isotope of each element and in grains, but is held at 0.86 W/(m K).", "By the fitted force constants, the lowest optical mode at Γ is 56 cm⁻¹, with 76% of its kinetic energy on Ba and 17% on O; and the lowest mode of the waves that double the cell, at q = (1/2, 1/2, 1/2), is 24 cm⁻¹, with 74% of its kinetic energy on O (24% on O1 and 18% on O5), 13% on V and 13% on Ba. Under 40 cm⁻¹ the fit can be off by tens of cm⁻¹, and can hide a weak instability.", "At 600 K its phonons are strongly damped. Heat then also shifts their frequencies, which is left out, and can change the value by a third or more. The widths and the four-phonon share may be too high, and the conductivity too low, since the crystal has stiff bonds, with phonons up to 1051 cm⁻¹, and where such bonds swing, as in a molecular ion, this method can overstate four-phonon scattering.", "A separate calculation of its harmonic spectrum, by frozen waves, found no imaginary mode at its own wavevectors."]}, "run_times": {"this_property": ["Drawing of randomly displaced supercells: 4 s on 4 vCPUs (AMD EPYC).", "r²SCAN+U single point, 39 runs (spin-polarised): from 83 s (144 atoms, 4 k-points) to 9.2 min (240 atoms, 2×2×2 k-mesh) on 16 vCPUs (AMD EPYC), summing to 2.0 h.", "r²SCAN+U single point (240 atoms, 2×2×2 k-mesh, spin-polarised): 4.7 min on 32 vCPUs (AMD EPYC).", "PBEsol+U single point, 3 runs (48 atoms, spin-polarised): from 10 s (18 k-points) to 48 s (60 k-points) on 16 vCPUs (AMD EPYC), summing to 75 s.", "PBEsol+U search for the lowest filling of the orbitals (48 atoms, 6 k-points, spin-polarised, light settings): 29 s on 4 vCPUs (AMD EPYC).", "PBEsol+U relaxation (48 atoms, 18 k-points, spin-polarised, 9 steps): 45 s on 16 vCPUs (AMD EPYC).", "PBEsol+U single point with band energies, 3 runs (48 atoms, 60 k-points, spin-polarised): from 53 s (bands at 30 k-points) to 75 s (bands at 66 k-points) on 16 vCPUs (AMD EPYC), summing to 3.4 min.", "PBEsol+U DFPT permittivity and Born charges with their ground state (48 atoms, 32 k-points, 128-point k-mesh for the field's response in a reduced basis, spin-polarised): 16 min on 32 vCPUs (AMD EPYC).", "phono3py and FourPhonon, phonon Boltzmann transport with three-phonon scattering and randomly sampled four-phonon processes, after a fit of force constants to given forces (24 atoms, 315 three-phonon q-points): 8.6 min on 16 vCPUs (AMD EPYC).", "Together these used 47 vCPU-hours."]}}